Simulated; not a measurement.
{"formula": "SrNb2O3(PO4)2", "space_group": "R-3m", "property": "Seebeck coefficient against doping and temperature", "of": {"carriers": "electrons"}, "method": {"name": "Boltzmann equation at a constant relaxation time, on HSE06's bands with spin–orbit coupling, as our own script fitted them to its levels and r²SCAN's", "program": "The DFT code and BoltzTraP2 26.3.1", "known_error": "In our only tests with gaps over 1 eV in r²SCAN, on three oxides and TiCoSb, whose gaps reach 2.2 eV, it fell short of all 14 measured coefficients, typically by a third. Our checks add no k-points between the lines that a note describes, so a value can occasionally be off by several times what they show, above all where many bands cross near an edge, as in a supercell."}, "notes": ["Each mass is that of one parabolic band with as many electrons and the same conductivity or Seebeck coefficient.", "While one sign of carrier conducts, the coefficient depends on how the relaxation time changes with energy, and not on its length. The second set of values has scattering in proportion to the density of states, which in doped crystals missed measurements by more, nearly always falling short, and sometimes had the wrong sign.", "Doping only moves the Fermi level in the static crystal's bands, which is crude at 10²¹ per cm³. Phonon drag and polarons are left out, and whether the crystal can be so doped or so heated isn't calculated.", "The remaining notes are on the crystal's structure and ground state.", "The gap in r²SCAN is typically 20 to 30% too narrow, by our tests."], "caution": "Some of these results are doubtful; see the notes after them.", "values": {"net_doping_per_cm3": [1e+18, 1e+19, 1e+20, 1e+21], "seebeck_coefficient_microvolt_per_K": {"300 K": [-512, -316, -139, -128], "600 K": [-673, -476, -294, -179], "900 K": [-770, -573, -380, -208]}, "seebeck_coefficient_with_scattering_by_density_of_states_microvolt_per_K": {"300 K": [-453, -258, -86, -11], "600 K": [-557, -360, -172, -80], "900 K": [-650, -452, -263, -140]}, "seebeck_coefficient_by_axis_microvolt_per_K": {"a": {"300 K": [-514, -319, -141, -129], "600 K": [-675, -478, -297, -180], "900 K": [-772, -574, -381, -209]}, "c": {"300 K": [-452, -255, -70, null], "600 K": [-543, -346, -154, null], "900 K": [null, null, null, null]}}, "conductivity_over_relaxation_time_1e18_per_ohm_m_s": {"300 K": [0.03, 0.3, 2.6, 17], "600 K": [0.023, 0.23, 2.2, 19], "900 K": [0.021, 0.21, 2.1, 20]}, "conductivity_over_relaxation_time_by_axis_1e18_per_ohm_m_s": {"a": {"300 K": [0.043, 0.43, 3.9, 26], "600 K": [0.034, 0.34, 3.2, 29], "900 K": [0.031, 0.31, 3.1, 30]}, "c": {"300 K": [0.0034, 0.032, 0.19, null], "600 K": [0.0013, 0.013, 0.098, null], "900 K": [null, null, null, null]}}, "fermi_level_above_the_conduction_band_bottom_eV": {"300 K": [-0.09, -0.03, 0.05, 0.19], "600 K": [-0.25, -0.13, 0.0, 0.16], "900 K": [-0.45, -0.27, -0.09, 0.12]}, "conductivity_mass_in_electron_masses": {"300 K": [0.94, 0.95, 1.1, 1.6], "600 K": [1.2, 1.2, 1.3, 1.5], "900 K": [1.4, 1.4, 1.4, 1.4]}, "seebeck_mass_in_electron_masses": {"300 K": [1.2, 1.2, 1.2, 4.9], "600 K": [2.0, 2.0, 2.3, 4.0], "900 K": [2.8, 2.9, 3.0, 3.4]}, "highest_power_factor_over_relaxation_time_1e10_W_per_m_K2_s": {"300 K": 28, "600 K": 62, "900 K": 86}, "doping_at_that_power_factor_per_cm3": {"300 K": 1e+21, "600 K": 1e+21, "900 K": 1e+21}, "seebeck_coefficient_at_that_power_factor_microvolt_per_K": {"300 K": -128, "600 K": -179, "900 K": -208}, "gap_of_these_bands_eV": 3.36}, "structure": {"cell": {"a": 5.273, "c": 27.755}, "sites": [["Sr", "3a", 0, 0, 0], ["Nb", "6c", 0, 0, 0.127], ["P", "6c", 0, 0, 0.3934], ["O", "6c", 0, 0, 0.3394], ["O", "9d", 0.5, 0, 0.5], ["O", "18h", 0.1591, 0.8409, 0.5868]], "relaxed_in": "r²SCAN", "starting_structure": "a calculated one, made by putting other elements into a structure from the Materials Project or the Crystallography Open Database and relaxing it with the learned potential PET-OMat"}, "ground_state": {"method": "r²SCAN", "program": "dft", "energy_above_hull_meV_per_atom": 32, "magnetic_order": "none"}, "notes_on_the_results": {"notes": ["The bands are r²SCAN's, corrected by a fit to HSE06's own levels at 35 k-points. Near the edges the fit misses a point that is left out of it by about 3 meV, on average.", "The bands have a gap of 3.36 eV, against a gap of 2.36 eV in r²SCAN with spin–orbit coupling.", "Within 0.3 eV of their bottom, the conduction bands have minima at Γ (one valley), at Γ (one valley, 0.21 eV higher) and at Γ (one valley, 0.30 eV higher).", "The sums count the calculated bands' states within 1.2 eV of the band edges, with BoltzTraP2's limit on the Fermi function's argument (fd._FD_XMAX) set to 60. For the second set, our script finds the mean squared velocity at each energy in bins of 0.005 meV, on up to eight randomly shifted k-meshes.", "BoltzTraP2 interpolated the bands from 262 k-points that symmetry leaves distinct, and misses further points near the edges by about 1 meV. The crystal's lattice planes lie up to 9.3 Å apart, so each k-point near a band edge was put on a line of 16 across the zone, at right angles to those planes. As a check, the sums were repeated with lines of half as many, and with a Fourier series that is smoother from one line to the next, each time with other random shifts. That changes the given tables of Seebeck coefficients and conductivities by 3% or less, with a coefficient's size taken as at least 86 μV/K and at most 500. The values along an axis are null wherever it conducts under 2% as well as the best, since the fit's errors of a few meV can exceed the bands' own dispersion along it.", "The values without an axis are for grains of all orientations side by side. It can conduct under 5% as well along c as it does at best, so the coefficient there is of little use.", "The highest power factor is sought among the dopings of 10¹⁷ to 10²¹ per cm³ that give the coefficient the carriers' own sign, and leave the Fermi level within 0.5 eV of the gap. At 300, 600 and 900 K it is still rising at one of those limits."]}, "run_times": {"this_property": ["r²SCAN+SOC single point with band energies, 4 runs (16 atoms, 49 k-points): from 9 s (bands at 4 k-points) to 81 s (bands at 125 k-points) on 16 vCPUs (Intel Xeon), summing to 1.9 min.", "Gaussian-process model of a hybrid's correction to the bands, 3 runs: 1 s each on 4 vCPUs (AMD EPYC), summing to 3 s.", "HSE06+SOC single point with band energies, 2 runs (16 atoms, 25 k-points, light settings): 2.9 min (bands at 12 k-points) and 4.1 min (bands at 18 k-points) on 16 vCPUs (Intel Xeon).", "r²SCAN+SOC single point with band energies, 2 runs (16 atoms, 49 k-points): 41 s (bands at 71 k-points) and 45 s (bands at 72 k-points) on 16 vCPUs (Intel Xeon).", "BoltzTraP2, band interpolation and Boltzmann transport, 3 runs (16 atoms, 12 bands): from 19 s to 27 s (both of those: 262 irreducible k-points) on 4 vCPUs (AMD EPYC), summing to 71 s.", "BoltzTraP2, band interpolation and search for valleys (16 atoms, 12 bands, 125 irreducible k-points): 4 s on 4 vCPUs (AMD EPYC).", "Together these used 2.8 vCPU-hours."]}}